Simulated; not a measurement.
{"formula": "C2H6KN4O4P", "space_group": "Fdd2", "property": "shifts of the vibrations at Γ with pressure", "method": {"name": "harmonic modes at Γ, from force constants by displacements in r²SCAN+rVV10, in cells with 2% less and more volume, with the shape and atoms relaxed", "program": "The DFT code, with our own scripts for the modes and their slopes", "known_error": "In our tests on 14 insulators without moments, half of 62 measured slopes, all under 10 cm⁻¹ per GPa, were met within 0.4, and nine in ten within 1.1."}, "notes": ["A Grüneisen parameter is −d ln ν/d ln V, and a slope is that times the frequency over the bulk modulus, both at zero pressure and 0 K.", "In our tests, two codes' Grüneisen parameters differed by up to 0.15 for lines above 170 cm⁻¹, and mostly by up to 0.4 for those from 90 to 150, and none under 90 was compared. For a line near 90 cm⁻¹ that pressure softens fast, they were −5.9 and −4.4.", "Polar modes are taken at their transverse frequencies.", "The remaining notes are on the crystal's structure and ground state.", "The gap in r²SCAN+rVV10 is typically 20 to 30% too narrow, by our tests."], "structure": {"cell": {"a": 10.336, "b": 12.542, "c": 10.842}, "sites": [["K", "8a", 0, 0, -0.0043], ["C", "16b", 0.0821, 0.1377, 0.7138], ["P", "8a", 0, 0, 0.3133], ["O", "16b", 0.0178, 0.3607, 0.28], ["O", "16b", 0.032, 0.1003, 0.245], ["N", "16b", 0.0981, 0.2987, 0.9497], ["N", "16b", 0.1219, 0.2288, 0.6562], ["H", "16b", 0.0281, 0.2941, 0.8848], ["H", "16b", 0.0669, 0.2939, 0.679], ["H", "16b", 0.1132, 0.4796, 0.2327]], "relaxed_in": "r²SCAN+rVV10", "starting_structure": "a calculated one from the Materials Project"}, "values": {"highest_mode_slope_cm-1_per_GPa": 1.2, "highest_mode_gruneisen_parameter": 0.01, "least_gruneisen_parameter_of_modes_from_50_cm-1": -0.28, "modes": [{"frequency_cm-1": 55, "symmetry": "B1", "allowed_in": "Raman and infrared", "gruneisen_parameter": 6.1, "slope_cm-1_per_GPa": 10.6, "kinetic_energy_and_motion": "O 69%; turns C₂H₆PO₄N₄ groups"}, {"frequency_cm-1": 84, "symmetry": "B2", "allowed_in": "Raman and infrared", "gruneisen_parameter": 3.0, "slope_cm-1_per_GPa": 7.9, "kinetic_energy_and_motion": "K 61%"}, {"frequency_cm-1": 91, "symmetry": "B1", "allowed_in": "Raman and infrared", "gruneisen_parameter": 2.9, "slope_cm-1_per_GPa": 8.4, "kinetic_energy_and_motion": "K 94%"}, {"frequency_cm-1": 100, "symmetry": "B2", "allowed_in": "Raman and infrared", "gruneisen_parameter": 2.8, "slope_cm-1_per_GPa": 8.8, "kinetic_energy_and_motion": "K 43%, O 21%, N 16%; shifts C₂H₆PO₄N₄ groups"}, {"frequency_cm-1": 105, "symmetry": "B2", "allowed_in": "Raman and infrared", "gruneisen_parameter": 1.8, "slope_cm-1_per_GPa": 6.0, "kinetic_energy_and_motion": "O 37%, N 25%; turns C₂H₆PO₄N₄ groups"}, {"frequency_cm-1": 110, "symmetry": "A2", "allowed_in": "Raman", "gruneisen_parameter": 4.1, "slope_cm-1_per_GPa": 14.3, "kinetic_energy_and_motion": "K 95%"}, {"frequency_cm-1": 112, "symmetry": "A2", "allowed_in": "Raman", "gruneisen_parameter": 0.6, "slope_cm-1_per_GPa": 2.0, "kinetic_energy_and_motion": "N 40%, O 32%, P 18%"}, {"frequency_cm-1": 116, "symmetry": "A1", "allowed_in": "Raman and infrared", "gruneisen_parameter": 4.4, "slope_cm-1_per_GPa": 16.0, "kinetic_energy_and_motion": "K 77%"}, {"frequency_cm-1": 116, "symmetry": "B1", "allowed_in": "Raman and infrared", "gruneisen_parameter": 1.7, "slope_cm-1_per_GPa": 6.1, "kinetic_energy_and_motion": "N 34%, K 33%"}, {"frequency_cm-1": 123, "symmetry": "B1", "allowed_in": "Raman and infrared", "gruneisen_parameter": 2.1, "slope_cm-1_per_GPa": 8.1, "kinetic_energy_and_motion": "O 37%, N 36%; turns C₂H₆PO₄N₄ groups"}, {"frequency_cm-1": 125, "symmetry": "B2", "allowed_in": "Raman and infrared", "gruneisen_parameter": 1.3, "slope_cm-1_per_GPa": 5.2, "kinetic_energy_and_motion": "N 33%, O 28%, K 28%"}, {"frequency_cm-1": 140, "symmetry": "A2", "allowed_in": "Raman", "gruneisen_parameter": 1.6, "slope_cm-1_per_GPa": 7.1, "kinetic_energy_and_motion": "O 51%, N 28%, C 17%; turns C₂H₆PO₄N₄ groups"}, {"frequency_cm-1": 142, "symmetry": "B2", "allowed_in": "Raman and infrared", "gruneisen_parameter": 1.9, "slope_cm-1_per_GPa": 8.3, "kinetic_energy_and_motion": "O 44%, K 25%, N 21%"}, {"frequency_cm-1": 145, "symmetry": "B1", "allowed_in": "Raman and infrared", "gruneisen_parameter": 1.6, "slope_cm-1_per_GPa": 7.5, "kinetic_energy_and_motion": "K 40%, O 30%, N 17%"}, {"frequency_cm-1": 145, "symmetry": "A1", "allowed_in": "Raman and infrared", "gruneisen_parameter": 1.4, "slope_cm-1_per_GPa": 6.4, "kinetic_energy_and_motion": "O 49%, N 30%, C 17%; turns C₂H₆PO₄N₄ groups"}, {"frequency_cm-1": 151, "symmetry": "B2", "allowed_in": "Raman and infrared", "gruneisen_parameter": 0.7, "slope_cm-1_per_GPa": 3.3, "kinetic_energy_and_motion": "N 70%; bends C₂H₆PO₄N₄ groups"}, {"frequency_cm-1": 156, "symmetry": "A2", "allowed_in": "Raman", "gruneisen_parameter": 1.2, "slope_cm-1_per_GPa": 6.0, "kinetic_energy_and_motion": "N 67%, O 18%; bends C₂H₆PO₄N₄ groups"}, {"frequency_cm-1": 162, "symmetry": "A1", "allowed_in": "Raman and infrared", "gruneisen_parameter": 1.8, "slope_cm-1_per_GPa": 9.0, "kinetic_energy_and_motion": "O 73%; bends C₂H₆PO₄N₄ groups"}, {"frequency_cm-1": 164, "symmetry": "B1", "allowed_in": "Raman and infrared", "gruneisen_parameter": 1.7, "slope_cm-1_per_GPa": 8.8, "kinetic_energy_and_motion": "N 47%, O 42%; bends C₂H₆PO₄N₄ groups"}, {"frequency_cm-1": 174, "symmetry": "A1", "allowed_in": "Raman and infrared", "gruneisen_parameter": 1.46, "slope_cm-1_per_GPa": 8.0, "kinetic_energy_and_motion": "N 68%, O 19%; bends C₂H₆PO₄N₄ groups"}, {"frequency_cm-1": 182, "symmetry": "B1", "allowed_in": "Raman and infrared", "gruneisen_parameter": 0.74, "slope_cm-1_per_GPa": 4.2, "kinetic_energy_and_motion": "N 73%, O 19%; bends C₂H₆PO₄N₄ groups"}, {"frequency_cm-1": 195, "symmetry": "A2", "allowed_in": "Raman", "gruneisen_parameter": 1.87, "slope_cm-1_per_GPa": 11.4, "kinetic_energy_and_motion": "O 68%; bends C₂H₆PO₄N₄ groups"}, {"frequency_cm-1": 200, "symmetry": "B2", "allowed_in": "Raman and infrared", "gruneisen_parameter": 1.19, "slope_cm-1_per_GPa": 7.5, "kinetic_energy_and_motion": "O 59%, N 34%; bends C₂H₆PO₄N₄ groups"}, {"frequency_cm-1": 237, "symmetry": "B2", "allowed_in": "Raman and infrared", "gruneisen_parameter": 1.11, "slope_cm-1_per_GPa": 8.3, "kinetic_energy_and_motion": "O 61%, N 23%; bends C₂H₆PO₄N₄ groups"}, {"frequency_cm-1": 239, "symmetry": "A2", "allowed_in": "Raman", "gruneisen_parameter": 0.36, "slope_cm-1_per_GPa": 2.7, "kinetic_energy_and_motion": "O 43%, N 43%; bends C₂H₆PO₄N₄ groups"}, {"frequency_cm-1": 242, "symmetry": "B1", "allowed_in": "Raman and infrared", "gruneisen_parameter": 1.11, "slope_cm-1_per_GPa": 8.4, "kinetic_energy_and_motion": "O 62%, N 26%; bends C₂H₆PO₄N₄ groups"}, {"frequency_cm-1": 252, "symmetry": "A1", "allowed_in": "Raman and infrared", "gruneisen_parameter": 0.8, "slope_cm-1_per_GPa": 6.4, "kinetic_energy_and_motion": "N 44%, O 40%; bends C₂H₆PO₄N₄ groups"}, {"frequency_cm-1": 319, "symmetry": "A1", "allowed_in": "Raman and infrared", "gruneisen_parameter": 0.38, "slope_cm-1_per_GPa": 3.8, "kinetic_energy_and_motion": "O 59%, N 28%; bends C₂H₆PO₄N₄ groups"}, {"frequency_cm-1": 335, "symmetry": "A2", "allowed_in": "Raman", "gruneisen_parameter": 0.61, "slope_cm-1_per_GPa": 6.5, "kinetic_energy_and_motion": "O 53%, N 33%; bends C₂H₆PO₄N₄ groups"}, {"frequency_cm-1": 349, "symmetry": "A1", "allowed_in": "Raman and infrared", "gruneisen_parameter": 0.28, "slope_cm-1_per_GPa": 3.1, "kinetic_energy_and_motion": "N 66%, O 27%; bends C₂H₆PO₄N₄ groups"}, {"frequency_cm-1": 352, "symmetry": "A2", "allowed_in": "Raman", "gruneisen_parameter": 0.37, "slope_cm-1_per_GPa": 4.1, "kinetic_energy_and_motion": "N 57%, O 32%; bends C₂H₆PO₄N₄ groups"}, {"frequency_cm-1": 387, "symmetry": "B2", "allowed_in": "Raman and infrared", "gruneisen_parameter": 0.34, "slope_cm-1_per_GPa": 4.2, "kinetic_energy_and_motion": "O 65%; bends C₂H₆PO₄N₄ groups"}, {"frequency_cm-1": 398, "symmetry": "A1", "allowed_in": "Raman and infrared", "gruneisen_parameter": 0.4, "slope_cm-1_per_GPa": 5.0, "kinetic_energy_and_motion": "O 73%; bends C₂H₆PO₄N₄ groups"}, {"frequency_cm-1": 400, "symmetry": "A2", "allowed_in": "Raman", "gruneisen_parameter": 0.39, "slope_cm-1_per_GPa": 4.9, "kinetic_energy_and_motion": "O 70%; bends C₂H₆PO₄N₄ groups"}, {"frequency_cm-1": 406, "symmetry": "B1", "allowed_in": "Raman and infrared", "gruneisen_parameter": 0.4, "slope_cm-1_per_GPa": 5.1, "kinetic_energy_and_motion": "O 50%, P 23%, N 18%; bends C₂H₆PO₄N₄ groups"}, {"frequency_cm-1": 418, "symmetry": "B1", "allowed_in": "Raman and infrared", "gruneisen_parameter": 0.49, "slope_cm-1_per_GPa": 6.4, "kinetic_energy_and_motion": "O 61%, N 20%; bends C₂H₆PO₄N₄ groups"}, {"frequency_cm-1": 420, "symmetry": "B2", "allowed_in": "Raman and infrared", "gruneisen_parameter": 0.45, "slope_cm-1_per_GPa": 5.9, "kinetic_energy_and_motion": "O 44%, N 27%; bends C₂H₆PO₄N₄ groups"}, {"frequency_cm-1": 537, "symmetry": "A2", "allowed_in": "Raman", "gruneisen_parameter": 0.18, "slope_cm-1_per_GPa": 3.1, "kinetic_energy_and_motion": "O 48%, P 33%; bends C₂H₆PO₄N₄ groups"}, {"frequency_cm-1": 545, "symmetry": "A1", "allowed_in": "Raman and infrared", "gruneisen_parameter": 0.16, "slope_cm-1_per_GPa": 2.7, "kinetic_energy_and_motion": "O 48%, P 38%; bends C₂H₆PO₄N₄ groups"}, {"frequency_cm-1": 552, "symmetry": "B1", "allowed_in": "Raman and infrared", "gruneisen_parameter": 0.17, "slope_cm-1_per_GPa": 2.9, "kinetic_energy_and_motion": "P 42%, O 34%; bends C₂H₆PO₄N₄ groups"}, {"frequency_cm-1": 556, "symmetry": "B2", "allowed_in": "Raman and infrared", "gruneisen_parameter": 0.15, "slope_cm-1_per_GPa": 2.6, "kinetic_energy_and_motion": "P 46%, O 32%; bends C₂H₆PO₄N₄ groups"}, {"frequency_cm-1": 589, "symmetry": "A1", "allowed_in": "Raman and infrared", "gruneisen_parameter": 0.15, "slope_cm-1_per_GPa": 2.9, "kinetic_energy_and_motion": "H 41%, N 29%, O 20%; bends C₂H₆PO₄N₄ groups"}, {"frequency_cm-1": 603, "symmetry": "B2", "allowed_in": "Raman and infrared", "gruneisen_parameter": 0.26, "slope_cm-1_per_GPa": 5.0, "kinetic_energy_and_motion": "H 40%, N 23%, O 22%; bends C₂H₆PO₄N₄ groups"}, {"frequency_cm-1": 609, "symmetry": "A2", "allowed_in": "Raman", "gruneisen_parameter": 0.16, "slope_cm-1_per_GPa": 3.0, "kinetic_energy_and_motion": "H 33%, N 30%, O 23%; bends C₂H₆PO₄N₄ groups"}, {"frequency_cm-1": 609, "symmetry": "A1", "allowed_in": "Raman and infrared", "gruneisen_parameter": 0.23, "slope_cm-1_per_GPa": 4.5, "kinetic_energy_and_motion": "H 74%; bends C₂H₆PO₄N₄ groups"}, {"frequency_cm-1": 614, "symmetry": "B1", "allowed_in": "Raman and infrared", "gruneisen_parameter": 0.12, "slope_cm-1_per_GPa": 2.3, "kinetic_energy_and_motion": "H 28%, N 27%, O 23%; bends C₂H₆PO₄N₄ groups"}, {"frequency_cm-1": 622, "symmetry": "A2", "allowed_in": "Raman", "gruneisen_parameter": 0.35, "slope_cm-1_per_GPa": 6.8, "kinetic_energy_and_motion": "H 80%; bends C₂H₆PO₄N₄ groups"}, {"frequency_cm-1": 644, "symmetry": "B1", "allowed_in": "Raman and infrared", "gruneisen_parameter": 0.35, "slope_cm-1_per_GPa": 7.0, "kinetic_energy_and_motion": "H 81%; bends C₂H₆PO₄N₄ groups"}, {"frequency_cm-1": 653, "symmetry": "B2", "allowed_in": "Raman and infrared", "gruneisen_parameter": 0.22, "slope_cm-1_per_GPa": 4.6, "kinetic_energy_and_motion": "H 66%, N 18%; bends C₂H₆PO₄N₄ groups"}, {"frequency_cm-1": 693, "symmetry": "B2", "allowed_in": "Raman and infrared", "gruneisen_parameter": 0.44, "slope_cm-1_per_GPa": 9.6, "kinetic_energy_and_motion": "H 79%; bends C₂H₆PO₄N₄ groups"}, {"frequency_cm-1": 753, "symmetry": "A1", "allowed_in": "Raman and infrared", "gruneisen_parameter": 0.1, "slope_cm-1_per_GPa": 2.3, "kinetic_energy_and_motion": "C 60%, H 27%; bends C₂H₆PO₄N₄ groups"}, {"frequency_cm-1": 754, "symmetry": "B1", "allowed_in": "Raman and infrared", "gruneisen_parameter": 0.23, "slope_cm-1_per_GPa": 5.4, "kinetic_energy_and_motion": "H 57%, C 32%; bends C₂H₆PO₄N₄ groups"}, {"frequency_cm-1": 754, "symmetry": "A2", "allowed_in": "Raman", "gruneisen_parameter": 0.16, "slope_cm-1_per_GPa": 3.7, "kinetic_energy_and_motion": "H 52%, C 33%; bends C₂H₆PO₄N₄ groups"}, {"frequency_cm-1": 770, "symmetry": "A2", "allowed_in": "Raman", "gruneisen_parameter": 0.25, "slope_cm-1_per_GPa": 6.1, "kinetic_energy_and_motion": "H 58%, C 35%; bends C₂H₆PO₄N₄ groups"}, {"frequency_cm-1": 775, "symmetry": "B1", "allowed_in": "Raman and infrared", "gruneisen_parameter": 0.3, "slope_cm-1_per_GPa": 7.2, "kinetic_energy_and_motion": "H 71%, C 23%; bends C₂H₆PO₄N₄ groups"}, {"frequency_cm-1": 781, "symmetry": "A1", "allowed_in": "Raman and infrared", "gruneisen_parameter": 0.48, "slope_cm-1_per_GPa": 11.9, "kinetic_energy_and_motion": "H 90%; bends C₂H₆PO₄N₄ groups"}, {"frequency_cm-1": 788, "symmetry": "B2", "allowed_in": "Raman and infrared", "gruneisen_parameter": 0.1, "slope_cm-1_per_GPa": 2.5, "kinetic_energy_and_motion": "C 71%; bends C₂H₆PO₄N₄ groups"}, {"frequency_cm-1": 792, "symmetry": "B1", "allowed_in": "Raman and infrared", "gruneisen_parameter": 0.36, "slope_cm-1_per_GPa": 9.0, "kinetic_energy_and_motion": "H 63%, C 21%; bends C₂H₆PO₄N₄ groups"}, {"frequency_cm-1": 830, "symmetry": "A1", "allowed_in": "Raman and infrared", "gruneisen_parameter": 0.23, "slope_cm-1_per_GPa": 6.0, "kinetic_energy_and_motion": "H 75%, C 16%; bends C₂H₆PO₄N₄ groups"}, {"frequency_cm-1": 835, "symmetry": "A2", "allowed_in": "Raman", "gruneisen_parameter": 0.24, "slope_cm-1_per_GPa": 6.2, "kinetic_energy_and_motion": "N 70%; stretches P–N symmetrically"}, {"frequency_cm-1": 850, "symmetry": "A1", "allowed_in": "Raman and infrared", "gruneisen_parameter": 0.3, "slope_cm-1_per_GPa": 8.1, "kinetic_energy_and_motion": "N 68%; stretches P–N symmetrically"}, {"frequency_cm-1": 856, "symmetry": "A2", "allowed_in": "Raman", "gruneisen_parameter": 0.4, "slope_cm-1_per_GPa": 10.7, "kinetic_energy_and_motion": "H 79%; bends C₂H₆PO₄N₄ groups"}, {"frequency_cm-1": 862, "symmetry": "B2", "allowed_in": "Raman and infrared", "gruneisen_parameter": 0.4, "slope_cm-1_per_GPa": 10.8, "kinetic_energy_and_motion": "H 85%; bends C₂H₆PO₄N₄ groups"}, {"frequency_cm-1": 880, "symmetry": "B1", "allowed_in": "Raman and infrared", "gruneisen_parameter": 0.31, "slope_cm-1_per_GPa": 8.6, "kinetic_energy_and_motion": "N 64%, P 18%; stretches P–N antisymmetrically"}, {"frequency_cm-1": 889, "symmetry": "B2", "allowed_in": "Raman and infrared", "gruneisen_parameter": 0.33, "slope_cm-1_per_GPa": 9.3, "kinetic_energy_and_motion": "N 54%, H 22%, P 16%; stretches P–N antisymmetrically"}, {"frequency_cm-1": 1054, "symmetry": "A1", "allowed_in": "Raman and infrared", "gruneisen_parameter": 0.08, "slope_cm-1_per_GPa": 2.5, "kinetic_energy_and_motion": "O 71%, P 21%; stretches P–O symmetrically"}, {"frequency_cm-1": 1061, "symmetry": "B1", "allowed_in": "Raman and infrared", "gruneisen_parameter": 0.24, "slope_cm-1_per_GPa": 8.1, "kinetic_energy_and_motion": "N 62%, H 20%; stretches C–N symmetrically"}, {"frequency_cm-1": 1063, "symmetry": "B2", "allowed_in": "Raman and infrared", "gruneisen_parameter": 0.26, "slope_cm-1_per_GPa": 8.6, "kinetic_energy_and_motion": "N 65%, H 22%; stretches C–N symmetrically"}, {"frequency_cm-1": 1064, "symmetry": "A2", "allowed_in": "Raman", "gruneisen_parameter": 0.12, "slope_cm-1_per_GPa": 4.0, "kinetic_energy_and_motion": "O 61%, N 21%; stretches P–O symmetrically"}, {"frequency_cm-1": 1078, "symmetry": "A1", "allowed_in": "Raman and infrared", "gruneisen_parameter": 0.24, "slope_cm-1_per_GPa": 8.2, "kinetic_energy_and_motion": "N 65%, H 19%; stretches C–N symmetrically"}, {"frequency_cm-1": 1083, "symmetry": "A2", "allowed_in": "Raman", "gruneisen_parameter": 0.24, "slope_cm-1_per_GPa": 8.2, "kinetic_energy_and_motion": "N 47%, O 21%, H 17%"}, {"frequency_cm-1": 1114, "symmetry": "B2", "allowed_in": "Raman and infrared", "gruneisen_parameter": 0.02, "slope_cm-1_per_GPa": 0.7, "kinetic_energy_and_motion": "H 56%, N 21%, O 21%; bends C₂H₆PO₄N₄ groups"}, {"frequency_cm-1": 1117, "symmetry": "B1", "allowed_in": "Raman and infrared", "gruneisen_parameter": 0.03, "slope_cm-1_per_GPa": 1.1, "kinetic_energy_and_motion": "H 60%, N 23%; bends C₂H₆PO₄N₄ groups"}, {"frequency_cm-1": 1132, "symmetry": "A1", "allowed_in": "Raman and infrared", "gruneisen_parameter": 0.02, "slope_cm-1_per_GPa": 0.9, "kinetic_energy_and_motion": "H 58%, N 20%, O 18%; bends C₂H₆PO₄N₄ groups"}, {"frequency_cm-1": 1139, "symmetry": "A2", "allowed_in": "Raman", "gruneisen_parameter": 0.03, "slope_cm-1_per_GPa": 0.9, "kinetic_energy_and_motion": "H 62%, N 20%, O 15%; bends C₂H₆PO₄N₄ groups"}, {"frequency_cm-1": 1230, "symmetry": "B2", "allowed_in": "Raman and infrared", "gruneisen_parameter": 0.04, "slope_cm-1_per_GPa": 1.4, "kinetic_energy_and_motion": "O 51%, P 43%; stretches P–O antisymmetrically"}, {"frequency_cm-1": 1237, "symmetry": "B1", "allowed_in": "Raman and infrared", "gruneisen_parameter": 0.05, "slope_cm-1_per_GPa": 1.8, "kinetic_energy_and_motion": "O 51%, P 42%; stretches P–O antisymmetrically"}, {"frequency_cm-1": 1418, "symmetry": "A2", "allowed_in": "Raman", "gruneisen_parameter": 0.1, "slope_cm-1_per_GPa": 4.7, "kinetic_energy_and_motion": "H 57%; bends C₂H₆PO₄N₄ groups"}, {"frequency_cm-1": 1427, "symmetry": "A1", "allowed_in": "Raman and infrared", "gruneisen_parameter": 0.13, "slope_cm-1_per_GPa": 6.0, "kinetic_energy_and_motion": "H 58%, N 18%; bends C₂H₆PO₄N₄ groups"}, {"frequency_cm-1": 1447, "symmetry": "B1", "allowed_in": "Raman and infrared", "gruneisen_parameter": 0.1, "slope_cm-1_per_GPa": 4.7, "kinetic_energy_and_motion": "H 61%; bends C₂H₆PO₄N₄ groups"}, {"frequency_cm-1": 1450, "symmetry": "B2", "allowed_in": "Raman and infrared", "gruneisen_parameter": 0.1, "slope_cm-1_per_GPa": 4.8, "kinetic_energy_and_motion": "H 62%; bends C₂H₆PO₄N₄ groups"}, {"frequency_cm-1": 1459, "symmetry": "B1", "allowed_in": "Raman and infrared", "gruneisen_parameter": 0.18, "slope_cm-1_per_GPa": 8.1, "kinetic_energy_and_motion": "C 61%, N 24%; stretches C–N antisymmetrically"}, {"frequency_cm-1": 1465, "symmetry": "B2", "allowed_in": "Raman and infrared", "gruneisen_parameter": 0.19, "slope_cm-1_per_GPa": 8.9, "kinetic_energy_and_motion": "C 59%, N 22%, H 18%; stretches C–N antisymmetrically"}, {"frequency_cm-1": 1498, "symmetry": "A1", "allowed_in": "Raman and infrared", "gruneisen_parameter": 0.15, "slope_cm-1_per_GPa": 7.1, "kinetic_energy_and_motion": "C 61%, H 24%; stretches C–N antisymmetrically"}, {"frequency_cm-1": 1525, "symmetry": "A2", "allowed_in": "Raman", "gruneisen_parameter": 0.18, "slope_cm-1_per_GPa": 8.8, "kinetic_energy_and_motion": "C 64%, N 18%; stretches C–N antisymmetrically"}, {"frequency_cm-1": 1568, "symmetry": "B1", "allowed_in": "Raman and infrared", "gruneisen_parameter": 0.03, "slope_cm-1_per_GPa": 1.7, "kinetic_energy_and_motion": "H 70%, C 18%; bends C₂H₆PO₄N₄ groups"}, {"frequency_cm-1": 1571, "symmetry": "A2", "allowed_in": "Raman", "gruneisen_parameter": 0.01, "slope_cm-1_per_GPa": 0.7, "kinetic_energy_and_motion": "H 59%, C 27%; bends C₂H₆PO₄N₄ groups"}, {"frequency_cm-1": 1607, "symmetry": "B2", "allowed_in": "Raman and infrared", "gruneisen_parameter": 0.06, "slope_cm-1_per_GPa": 2.9, "kinetic_energy_and_motion": "H 70%, C 16%; bends C₂H₆PO₄N₄ groups"}, {"frequency_cm-1": 1609, "symmetry": "A1", "allowed_in": "Raman and infrared", "gruneisen_parameter": 0.02, "slope_cm-1_per_GPa": 0.8, "kinetic_energy_and_motion": "H 59%, C 24%; bends C₂H₆PO₄N₄ groups"}, {"frequency_cm-1": 1654, "symmetry": "B2", "allowed_in": "Raman and infrared", "gruneisen_parameter": 0.04, "slope_cm-1_per_GPa": 2.3, "kinetic_energy_and_motion": "C 47%, H 30%"}, {"frequency_cm-1": 1657, "symmetry": "A1", "allowed_in": "Raman and infrared", "gruneisen_parameter": 0.06, "slope_cm-1_per_GPa": 2.9, "kinetic_energy_and_motion": "H 41%, C 37%"}, {"frequency_cm-1": 1691, "symmetry": "A2", "allowed_in": "Raman", "gruneisen_parameter": 0.07, "slope_cm-1_per_GPa": 3.6, "kinetic_energy_and_motion": "H 48%, C 30%, N 17%"}, {"frequency_cm-1": 1705, "symmetry": "B1", "allowed_in": "Raman and infrared", "gruneisen_parameter": 0.06, "slope_cm-1_per_GPa": 3.1, "kinetic_energy_and_motion": "C 44%, H 33%"}, {"frequency_cm-1": 3274, "symmetry": "B2", "allowed_in": "Raman and infrared", "gruneisen_parameter": -0.28, "slope_cm-1_per_GPa": -28.4, "kinetic_energy_and_motion": "H 93%; stretches N–H"}, {"frequency_cm-1": 3276, "symmetry": "A1", "allowed_in": "Raman and infrared", "gruneisen_parameter": -0.27, "slope_cm-1_per_GPa": -28.2, "kinetic_energy_and_motion": "H 93%; stretches N–H"}, {"frequency_cm-1": 3278, "symmetry": "B1", "allowed_in": "Raman and infrared", "gruneisen_parameter": -0.27, "slope_cm-1_per_GPa": -28.0, "kinetic_energy_and_motion": "H 93%; stretches N–H"}, {"frequency_cm-1": 3306, "symmetry": "A2", "allowed_in": "Raman", "gruneisen_parameter": -0.23, "slope_cm-1_per_GPa": -24.0, "kinetic_energy_and_motion": "H 93%; stretches N–H"}, {"frequency_cm-1": 3340, "symmetry": "A2", "allowed_in": "Raman", "gruneisen_parameter": -0.17, "slope_cm-1_per_GPa": -18.2, "kinetic_energy_and_motion": "H 94%; stretches N–H"}, {"frequency_cm-1": 3342, "symmetry": "A1", "allowed_in": "Raman and infrared", "gruneisen_parameter": -0.17, "slope_cm-1_per_GPa": -18.3, "kinetic_energy_and_motion": "H 94%; stretches N–H"}, {"frequency_cm-1": 3366, "symmetry": "B2", "allowed_in": "Raman and infrared", "gruneisen_parameter": -0.15, "slope_cm-1_per_GPa": -15.9, "kinetic_energy_and_motion": "H 94%; stretches N–H"}, {"frequency_cm-1": 3371, "symmetry": "B1", "allowed_in": "Raman and infrared", "gruneisen_parameter": -0.15, "slope_cm-1_per_GPa": -16.0, "kinetic_energy_and_motion": "H 94%; stretches N–H"}, {"frequency_cm-1": 3563, "symmetry": "B1", "allowed_in": "Raman and infrared", "gruneisen_parameter": 0.01, "slope_cm-1_per_GPa": 1.3, "kinetic_energy_and_motion": "H 92%; stretches N–H"}, {"frequency_cm-1": 3565, "symmetry": "B2", "allowed_in": "Raman and infrared", "gruneisen_parameter": 0.01, "slope_cm-1_per_GPa": 1.0, "kinetic_energy_and_motion": "H 92%; stretches N–H"}, {"frequency_cm-1": 3566, "symmetry": "A1", "allowed_in": "Raman and infrared", "gruneisen_parameter": 0.01, "slope_cm-1_per_GPa": 1.1, "kinetic_energy_and_motion": "H 92%; stretches N–H"}, {"frequency_cm-1": 3569, "symmetry": "A2", "allowed_in": "Raman", "gruneisen_parameter": 0.01, "slope_cm-1_per_GPa": 1.2, "kinetic_energy_and_motion": "H 92%; stretches N–H"}], "bulk_modulus_GPa": 32, "percent_change_of_axes_for_1_percent_of_volume": {"a": 0.24, "b": 0.24, "c": 0.52}}, "ground_state": {"method": "r²SCAN+rVV10", "program": "dft", "energy_above_hull_meV_per_atom": 30, "magnetic_order": "none"}, "notes_on_the_results": {"notes": ["A separate calculation of its harmonic spectrum, by frozen waves, found no imaginary mode at its own wavevectors."]}, "run_times": {"this_property": ["r²SCAN+rVV10 relaxation in a fixed cell, 6 runs (36 atoms, 5×5×5 k-mesh): from 23 s (4 steps) to 40 s (7 steps) on 16 vCPUs (AMD EPYC), summing to 3.1 min.", "r²SCAN+rVV10 finite-difference Γ-point phonons with their ground state, 3 runs (36 atoms, 3×3×3 k-mesh): 4.7 to 6.2 min each on 16 vCPUs (Intel Xeon), summing to 17 min.", "Together these used 5.2 vCPU-hours."]}}